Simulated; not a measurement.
{"formula": "CoAu5Zn6", "space_group": "C2/m", "property": "orbital make-up of the electronic states", "method": {"name": "r²SCAN, with Löwdin's projections of the states", "program": "our DFT code", "known_error": "In our tests on 61 crystals, our DFT code and VASP agreed within 0.05 eV on a centre and 1 point on a share nine times in ten, but another choice of orbitals often changes a share by 10 to 60% of itself, and typically moves a centre by 0.1 eV, or by 0.3 for an early metal's d and 0.7 for a metal's p."}, "notes": ["Our DFT code projects the states on free atoms' orbitals, made orthogonal by Löwdin's method, and our own script averages over energy, so counts and shares are approximate.", "A shell's centre is the mean energy of the middle 80% of its filled states, over all its element's atoms, and its marks are the means around their 10% and 90% points. Its count includes its share of the bonds, so a formally empty shell has one too.", "In our tests against measurement (in arXiv:1505.05245 and arXiv:2007.11150), r²SCAN put the d states of Zn and Cd 1.6 to 3.2 eV too high.", "Energies are from the Fermi level, and states are counted down to −12 eV, or −17 for Zn 3d. A shell may have gaps between its marks, so its centre is a mean and needn't be a level. Weight in a distant band can pull a mark far out, and the centre too.", "Densities of states are of both spins, and are converged to about 5%, except beside narrow peaks and in dips. Those at the Fermi level are averaged over about 0.1 eV, so beside a steep edge they take in its tail.", "These states are calculated without spin–orbit coupling, which would split Au 5d.", "The remaining notes are on the crystal's structure and ground state.", "The crystal's structure is within 0.1 Å of space group Immm.", "r²SCAN puts the magnetic metals Cr, Fe and Co too low in energy beside many of their compounds, so one that has been made can seem unstable, most of all where that element is among its competing phases.", "r²SCAN can give a metal moments that are too large, or that the real one lacks, and can choose the wrong order."], "caution": "Some of these results are doubtful; see the notes after them.", "values": {"filled_shells": {"Co 3d": {"electrons_per_atom": 7.9, "centre_eV": -2.41, "lower_mark_eV": -4.1, "upper_mark_eV": -1.2}, "Au 5d": {"electrons_per_atom": 9.8, "centre_eV": -5.25, "lower_mark_eV": -7.4, "upper_mark_eV": -3.8}, "Zn 3d": {"electrons_per_atom": 10.0, "centre_eV": -7.87, "lower_mark_eV": -8.3, "upper_mark_eV": -6.8}}, "states_at_the_fermi_level_per_eV_per_atom": 0.21, "mean_states_per_eV_per_atom_in_ranges_from_the_fermi_level": {"−1.5 to 0 eV": 0.31, "−0.3 to 0 eV": 0.22, "0 to 0.3 eV": 0.24, "0 to 1.5 eV": 0.27}, "shares_at_the_fermi_level_percent": {"Co 3d": 13, "Au 5d": 9, "Zn 3d": 1, "the rest": 77}, "states_at_the_fermi_level_per_eV_per_atom_of_its_element": {"Co 3d": 0.33, "Au 5d": 0.044, "Zn 3d": 0.005}}, "structure": {"cell": {"a": 13.725, "b": 6.45, "c": 4.306, "beta": 108.08}, "sites": [["Co", "2a", 0, 0, 0], ["Au", "2b", 0, 0.5, 0], ["Au", "4i", 0.1648, 0, 0.6653], ["Au", "4i", 0.3256, 0, 0.3254], ["Zn", "4h", 0, 0.2416, 0.5], ["Zn", "8j", 0.1588, 0.2461, 0.1592]], "relaxed_in": "r²SCAN", "starting_structure": "a calculated one from the Alexandria database"}, "ground_state": {"method": "r²SCAN", "program": "our DFT code", "energy_above_hull_meV_per_atom": 31, "magnetic_order": "antiferromagnetic"}, "notes_on_the_results": {"notes": ["Within 1.5 eV of the Fermi level the density of states, per eV and atom and averaged over about 0.1 eV, is highest (0.55) at the lower end of that range. Within 1.5 eV of the Fermi level it is lowest (0.21) at the Fermi level.", "The rest of the states lies in shells that aren't named, such as most elements' outer s, or in no orbital, as between the atoms. At the Fermi level it is so large that the named shells are a poor description. Most metals' empty p shells aren't projected on, so their neighbours' counts and shares take in part of that weight."]}, "run_times": {"this_property": ["Our DFT code, r²SCAN single point with density of states (24 atoms, 180 k-points, 1,152-point k-mesh for the density of states, spin-polarised): 4.0 min on 16 vCPUs (AMD EPYC)."]}}